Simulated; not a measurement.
{"formula": "Co2RhAl8", "space_group": "Immm", "property": "relaxed structure and formation energy", "method": {"name": "r²SCAN", "program": "dft", "known_error": "On alloys and other crystals with few anions or none in our tests, it missed measured formation enthalpies by 0.05 eV per atom and volumes by 1.5% on average. Its competing phases and elements may have used any of our builds. Put on one zero, their energies agreed within 0.13 meV per atom in nine of ten, but about one magnetic run in fifty ended in another state."}, "notes": ["A learned potential took the relaxation's first steps, and DFT finished it. No distortion of lower symmetry was looked for, except any that an order of spins or orbitals brings, so the crystal may be unstable against one.", "The hull is built from a list of measured and predicted phases of these elements, in the same method. Most of those were relaxed by a learned potential and then loosely by DFT, which in a few left the potential's cell as it was.", "In our tests the cohesive energies of 22 transition metals missed by 0.4 eV per atom on average, and a compound carries its elements' errors in proportion.", "The states at the Fermi level are averaged over about 0.1 eV.", "A label such as Al1 counts that element's sites, in the structure's order.", "The formation energy is relative to ferromagnetic fcc Co (lower in r²SCAN than its usual form), fcc Rh and fcc Al.", "Our list of phases has no other structure of this formula, so none was compared.", "r²SCAN puts the magnetic metals Cr, Fe and Co too low in energy beside many of their compounds, so one that has been made can seem unstable, most of all where that element is among its competing phases. In our tests, the formation energies of CoSb, Co₂P, Zr₂Co, HfCo₂, FeGe, FeSi and Cr₃Si lay about 0.1 to 0.2 eV per atom above measured ones, but those of Pt's alloys with Cr or Fe (CrPt₃, FePt, FePt₃ and Fe₃Pt) lay about as far below."], "structure": {"cell": {"a": 3.907, "b": 6.737, "c": 11.528}, "sites": [["Co", "4i", 0, 0, 0.3114], ["Rh", "2a", 0, 0, 0], ["Al", "4h", 0, 0.1904, 0.5], ["Al", "4j", 0.5, 0, 0.1507], ["Al", "8l", 0, 0.2821, 0.163]], "relaxed_in": "r²SCAN", "before_relaxation": {"source": "a calculated one from the Alexandria database", "space_group": "Immm", "cell": {"a": 3.912, "b": 6.928, "c": 11.505}, "sites": [["Co", "4i", 0, 0, 0.3099], ["Rh", "2a", 0, 0, 0], ["Al", "4h", 0, 0.1874, 0.5], ["Al", "4j", 0.5, 0, 0.15], ["Al", "8l", 0, 0.2818, 0.1628]]}}, "values": {"formation_energy_eV_per_atom": -0.429, "energy_above_hull_meV_per_atom": 87, "cohesive_energy_eV_per_atom": 4.4, "band_gap_eV": 0.0, "states_at_fermi_level_per_eV_per_atom": 0.21, "unenhanced_sommerfeld_coefficient_mJ_per_K2_per_mol_of_atoms": 0.49, "density_g_per_cm3": 4.78, "volume_Å3_per_atom": 13.79, "magnetic_order": "none", "dimensions_of_bonding": 3, "is_polar": false, "nearest_neighbours_Å": {"Co–Al": 2.46, "Al–Al": 2.57, "Rh–Al": 2.61}, "neighbours": {"Co": "10 Al at 2.46 to 2.69 Å", "Rh": "12 Al (4 at 2.61, 4 at 2.67 and 4 at 2.86 Å) [cuboctahedron]", "Al1": "2 Co at 2.52 Å, 7 Al (1 at 2.57, 2 at 2.71 and 4 at 2.72 Å) and 2 Rh at 2.86 Å", "Al2": "8 Al (2 at 2.60, 2 at 2.71 and 4 at 2.73 Å), 2 Rh at 2.61 Å and 2 Co at 2.69 Å [cuboctahedron]", "Al3": "3 Co (2 at 2.46 and 1 at 2.56 Å), 8 Al at 2.60 to 2.94 Å and 1 Rh at 2.67 Å"}, "shortest_distances_of_other_pairs_Å": {"Co–Rh": 3.59, "Co–Co": 3.91, "Rh–Rh": 3.91}, "lowest_mixture_of_other_formulas": [{"formula": "CoAl3", "space_group": "P6_3/mmc", "share_of_atoms": 0.364, "formation_energy_eV_per_atom": -0.366, "structure_is_by_analogy": true}, {"formula": "Co2Al5", "space_group": "P6_3/mmc", "share_of_atoms": 0.318, "formation_energy_eV_per_atom": -0.408, "structure_is_from": "the Materials Project"}, {"formula": "Rh2Al5", "space_group": "P6_3/mmc", "share_of_atoms": 0.318, "formation_energy_eV_per_atom": -0.797, "structure_is_from": "the Materials Project"}], "energy_above_that_mixture_meV_per_atom": 87}, "notes_on_the_results": {"notes": ["No lower state came from starting with parallel spins."]}, "run_times": {"relaxation_and_ground_state": ["The learned potential PET-OMat, first guess at the structure, which DFT may not use (11 atoms): 16 s on 4 vCPUs (AMD EPYC).", "r²SCAN single point, 5 runs (11 atoms): from 10 s (243 k-points, light settings) to 34 s (540 k-points) on 4 vCPUs (Intel Xeon), summing to 95 s.", "r²SCAN relaxation, 2 runs (11 atoms): 14 s (288 k-points, 6 steps) and 17 s (540 k-points, 4 steps) on 16 vCPUs (Intel Xeon).", "r²SCAN single point with band energies (11 atoms, 300 k-points, bands at 249 k-points): 15 s on 16 vCPUs (Intel Xeon).", "Together these used 20 vCPU-minutes."]}}